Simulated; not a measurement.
{"formula": "Rb2Cd2Se2S", "space_group": "C2/m", "property": "band gap", "method": {"name": "HSE06, without phonons or spin–orbit coupling, but for the values that name the coupling", "program": "dft", "known_error": "In our tests on 150 semiconductors to which it gave 1 to 4 eV, HSE06 missed the measured gap by 0.3 eV on average, and was up to about 1 eV too narrow in ionic ones."}, "values": {"band_gap_eV": 2.29, "gap_type": "direct", "valence_top_at": "Γ", "conduction_bottom_at": "Γ", "least_direct_gap_eV": 2.29, "band_gap_with_spin_orbit_eV": 2.26}, "structure": {"cell": {"a": 14.211, "b": 4.338, "c": 8.28, "beta": 122.76}, "sites": [["Rb", "4i", 0.4411, 0, 0.6689], ["Cd", "4i", 0.194, 0, 0.0801], ["Se", "4i", 0.1832, 0, 0.7352], ["S", "2a", 0, 0, 0]], "relaxed_in": "r²SCAN+rVV10", "starting_structure": "a calculated one from the Alexandria database"}, "ground_state": {"method": "r²SCAN+rVV10", "program": "dft", "energy_above_hull_meV_per_atom": 16, "band_gap_eV": 1.74, "magnetic_order": "none"}, "notes_on_the_results": {"notes": ["The gap with spin–orbit coupling is HSE06's, less the 0.03 eV that the coupling takes from the gap in r²SCAN on this structure."]}, "run_times": {"this_property": ["HSE06 single point with band energies (7 atoms, 54 k-points, bands at 4 k-points): 10 s on 16 vCPUs (AMD EPYC).", "r²SCAN single point, 2 runs (7 atoms): 10 s (48 k-points) and 16 s (200 k-points) on 4 vCPUs (Intel Xeon).", "r²SCAN single point with band energies, 2 runs (7 atoms, 48 k-points): 8 s (bands at 11 k-points) and 14 s (bands at 92 k-points) on 4 vCPUs (Intel Xeon).", "r²SCAN+SOC single point with band energies (7 atoms, 48 k-points, with a search for the band edges over many further k-points): 13 s on 16 vCPUs (Intel Xeon).", "Together these used 9.3 vCPU-minutes.", "Of these, the runs added for a study of the band edges with spin–orbit coupling (methods run: r²SCAN, r²SCAN+SOC) used 6.7 vCPU-minutes.", "A calculation may also rest on runs that weren't added for it."]}}